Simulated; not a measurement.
{"formula": "Rb2W2O3(O2)4·3H2O", "space_group": "P-1", "property": "electric field gradients and quadrupole couplings", "method": {"name": "r²SCAN", "program": "dft", "known_error": "In our tests on 74 crystals, 83 quadrupole couplings of various elements lay typically 10% from the measured ones, and within 25% four times in five, though small ones can be far off."}, "notes": ["The gradients are for atoms at rest. Vzz is the tensor's principal value of largest size. A coupling is the size of eQVzz/h, for the isotope's tabulated quadrupole moment Q (Stone, IAEA, INDC(NDS)-0833, 2021). A site's number counts its element's sites in the structure's order.", "Spin–orbit coupling is left out, which can move the gradients at and beside W. In our tests it moved some heavy elements' by next to nothing, and Bi's in Bi₂Se₃ by over half.", "We haven't compared a gradient at W1 and W2 with measurement, so the known error doesn't cover it.", "Our tests had no ²H. Where water or a CH₃, NH₃ or NH₄ group turns, a measured coupling is an average, and can be far smaller.", "The remaining notes are on the crystal's structure and ground state.", "In a wide-gap oxide of Ti, V, Nb, Ta, Mo or W, the gap in r²SCAN is typically 0 to 15% below the measured edge of absorption, by our tests."], "caution": "Some of these results are doubtful; see the notes after them.", "values": {"sites": {"Rb1": {"Vzz_1e21_V_per_m2": 2.19, "asymmetry": 0.67, "Vzz_axis": "at 85° to its shortest bond (to O)", "isotope": "87Rb", "quadrupole_coupling_size_MHz": 7.08, "highest_NQR_line_MHz": 3.79}, "Rb2": {"Vzz_1e21_V_per_m2": -3.54, "asymmetry": 0.52, "Vzz_axis": "towards a neighbouring O", "isotope": "87Rb", "quadrupole_coupling_size_MHz": 11.4, "highest_NQR_line_MHz": 5.96}, "W1": {"Vzz_1e21_V_per_m2": 30.4, "asymmetry": 0.38}, "W2": {"Vzz_1e21_V_per_m2": 29.1, "asymmetry": 0.07}, "O1": {"Vzz_1e21_V_per_m2": 27.0, "asymmetry": 0.45, "isotope": "17O", "quadrupole_coupling_size_MHz": 16.7, "highest_NQR_line_MHz": 4.82}, "O2": {"Vzz_1e21_V_per_m2": -2.36, "asymmetry": 0.57, "isotope": "17O", "quadrupole_coupling_size_MHz": 1.46, "highest_NQR_line_MHz": 0.416}, "O3": {"Vzz_1e21_V_per_m2": 28.0, "asymmetry": 0.53, "isotope": "17O", "quadrupole_coupling_size_MHz": 17.4, "highest_NQR_line_MHz": 4.96}, "O4": {"Vzz_1e21_V_per_m2": 27.1, "asymmetry": 0.59, "isotope": "17O", "quadrupole_coupling_size_MHz": 16.8, "highest_NQR_line_MHz": 4.75}, "O5": {"Vzz_1e21_V_per_m2": 27.2, "asymmetry": 0.51, "isotope": "17O", "quadrupole_coupling_size_MHz": 16.9, "highest_NQR_line_MHz": 4.83}, "O6": {"Vzz_1e21_V_per_m2": -1.82, "asymmetry": 0.85, "isotope": "17O", "quadrupole_coupling_size_MHz": 1.13, "highest_NQR_line_MHz": 0.306}, "O7": {"Vzz_1e21_V_per_m2": -15.3, "asymmetry": 0.57, "isotope": "17O", "quadrupole_coupling_size_MHz": 9.45, "highest_NQR_line_MHz": 2.68}, "O8": {"Vzz_1e21_V_per_m2": 27.6, "asymmetry": 0.48, "isotope": "17O", "quadrupole_coupling_size_MHz": 17.1, "highest_NQR_line_MHz": 4.91}, "O9": {"Vzz_1e21_V_per_m2": 27.0, "asymmetry": 0.6, "isotope": "17O", "quadrupole_coupling_size_MHz": 16.7, "highest_NQR_line_MHz": 4.72}, "O10": {"Vzz_1e21_V_per_m2": -12.6, "asymmetry": 0.73, "isotope": "17O", "quadrupole_coupling_size_MHz": 7.79, "highest_NQR_line_MHz": 2.15}, "O11": {"Vzz_1e21_V_per_m2": 26.9, "asymmetry": 0.61, "isotope": "17O", "quadrupole_coupling_size_MHz": 16.7, "highest_NQR_line_MHz": 4.71}, "O12": {"Vzz_1e21_V_per_m2": 7.13, "asymmetry": 0.42, "isotope": "17O", "quadrupole_coupling_size_MHz": 4.41, "highest_NQR_line_MHz": 1.28}, "O13": {"Vzz_1e21_V_per_m2": 27.2, "asymmetry": 0.5, "isotope": "17O", "quadrupole_coupling_size_MHz": 16.8, "highest_NQR_line_MHz": 4.83}, "O14": {"Vzz_1e21_V_per_m2": -14.6, "asymmetry": 0.8, "isotope": "17O", "quadrupole_coupling_size_MHz": 9.05, "highest_NQR_line_MHz": 2.47}, "H1": {"Vzz_1e21_V_per_m2": 3.77, "asymmetry": 0.13, "isotope": "2H", "quadrupole_coupling_size_MHz": 0.26, "highest_NQR_line_MHz": 0.204}, "H2": {"Vzz_1e21_V_per_m2": 3.22, "asymmetry": 0.13, "isotope": "2H", "quadrupole_coupling_size_MHz": 0.223, "highest_NQR_line_MHz": 0.174}, "H3": {"Vzz_1e21_V_per_m2": 3.89, "asymmetry": 0.11, "isotope": "2H", "quadrupole_coupling_size_MHz": 0.269, "highest_NQR_line_MHz": 0.209}, "H4": {"Vzz_1e21_V_per_m2": 4.09, "asymmetry": 0.11, "isotope": "2H", "quadrupole_coupling_size_MHz": 0.283, "highest_NQR_line_MHz": 0.22}, "H5": {"Vzz_1e21_V_per_m2": 3.45, "asymmetry": 0.11, "isotope": "2H", "quadrupole_coupling_size_MHz": 0.238, "highest_NQR_line_MHz": 0.185}, "H6": {"Vzz_1e21_V_per_m2": 3.38, "asymmetry": 0.13, "isotope": "2H", "quadrupole_coupling_size_MHz": 0.234, "highest_NQR_line_MHz": 0.183}}}, "structure": {"cell": {"a": 6.384, "b": 8.019, "c": 12.364, "alpha": 104.76, "beta": 92.66, "gamma": 104.47}, "sites": [["Rb", "2i", 0.0967, 0.2635, 0.0397], ["Rb", "2i", 0.2141, 0.2316, 0.3607], ["W", "2i", 0.1852, 0.7014, 0.3739], ["W", "2i", 0.4477, 0.8806, 0.1556], ["O", "2i", 0.0273, 0.163, 0.6533], ["O", "2i", 0.1071, 0.5112, 0.2634], ["O", "2i", 0.1063, 0.2893, 0.5863], ["O", "2i", 0.2157, 0.5952, 0.4965], ["O", "2i", 0.2529, 0.6413, 0.0897], ["O", "2i", 0.2742, 0.012, 0.1462], ["O", "2i", 0.2745, 0.962, 0.5255], ["O", "2i", 0.2783, 0.9396, 0.7701], ["O", "2i", 0.2913, 0.9908, 0.8942], ["O", "2i", 0.3208, 0.3027, 0.8355], ["O", "2i", 0.3749, 0.7152, 0.0063], ["O", "2i", 0.3933, 0.8538, 0.3065], ["O", "2i", 0.4263, 0.6625, 0.4564], ["O", "2i", 0.4217, 0.5937, 0.7456], ["H", "2i", 0.1676, 0.0161, 0.5631], ["H", "2i", 0.2058, 0.2442, 0.7716], ["H", "2i", 0.3313, 0.5118, 0.6782], ["H", "2i", 0.3491, 0.6875, 0.7687], ["H", "2i", 0.3831, 0.4217, 0.8253], ["H", "2i", 0.4034, 0.0049, 0.5818]], "relaxed_in": "r²SCAN", "starting_structure": "a calculated one from the Materials Project"}, "ground_state": {"method": "r²SCAN", "program": "dft", "energy_above_hull_meV_per_atom": 133, "magnetic_order": "none"}, "notes_on_the_results": {"notes": ["Where the asymmetry is near 1, Vzz's sign and axis say little."]}, "run_times": {"this_property": ["r²SCAN single point with electric field gradients (48 atoms, 90 k-points): 33 s on 16 vCPUs (AMD EPYC)."]}}